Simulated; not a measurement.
{"formula": "Tl2PaBr6", "space_group": "P2_1/c", "property": "orbital make-up of the electronic states", "method": {"name": "r²SCAN+rVV10, with Löwdin's projections of the states", "program": "our DFT code", "known_error": "In our tests on 61 crystals, our DFT code and VASP agreed within 0.05 eV on a centre and 1 point on a share nine times in ten, but another choice of orbitals often changes a share by 10 to 60% of itself, and typically moves a centre by 0.1 eV, or by 0.3 for an early metal's d and 0.7 for a metal's p."}, "notes": ["Our DFT code projects the states on free atoms' orbitals, made orthogonal by Löwdin's method, and our own script averages over energy, so counts and shares are approximate.", "A shell's centre is the mean energy of the middle 80% of its filled states, over all its element's atoms, and its marks are the means around their 10% and 90% points. Its count includes its share of the bonds, so a formally empty shell has one too.", "Energies are from the valence-band top, and states are counted down to −12 eV, or −17 for Tl 6s, Tl 6p, Pa 6d and Br 4p. A shell may have gaps between its marks, so its centre is a mean and needn't be a level. Weight in a distant band can pull a mark far out, and the centre too.", "In reality the 5f states of Pa are much changed by spin–orbit coupling and by correlation, which are left out, so their figures are only a rough guide.", "The shares of the highest filled and the lowest empty state are means over any states that are degenerate with them. Those within 0.3 eV can differ, since a flatter band nearby can outweigh that state.", "The rest of the states lies in shells that aren't named, such as most elements' outer s, or in no orbital, as between the atoms. Most metals' empty p shells aren't projected on, so their neighbours' counts and shares take in part of that weight.", "The d shell of Pa is wide enough to take in part of the neighbours' states, so its weight in the filled states can be too high.", "These states are calculated without spin–orbit coupling, which would split Br 4p and Tl 6p.", "The remaining notes are on the crystal's structure and ground state.", "Few compounds of Pa have been made, so a missing competing phase is likelier than usual.", "A partly filled 5f shell has several states in r²SCAN, and a calculation can end in one that is up to 0.1 eV per atom above the lowest, with another gap and another ranking of the magnetic orders.", "r²SCAN puts the filled 5f levels of protactinium too high and the empty ones too low, so the real gap may be much wider than r²SCAN's, as it was by 1.5 to 2 eV in our tests of three dioxides.", "With spin–orbit coupling a gap in r²SCAN+rVV10 is usually too narrow, so it needn't be nearer the real one than the gap without.", "r²SCAN+rVV10 can choose the wrong magnetic order, or give one to a crystal that really has none."], "caution": "The crystal's structure or ground state is in some doubt; see the notes after the results.", "structure": {"cell": {"a": 7.413, "b": 7.971, "c": 12.792, "beta": 124.17}, "sites": [["Tl", "4e", 0.278, 0.0826, 0.7524], ["Pa", "2a", 0, 0, 0], ["Br", "4e", 0.167, 0.0132, 0.2575], ["Br", "4e", 0.2313, 0.7018, 0.0424], ["Br", "4e", 0.3545, 0.1909, 0.0436]], "relaxed_in": "r²SCAN+rVV10", "starting_structure": "a calculated one from the Alexandria database"}, "values": {"filled_shells": {"Tl 6s": {"electrons_per_atom": 2.0, "centre_eV": -5.1, "lower_mark_eV": -6.3, "upper_mark_eV": -2.3}, "Tl 6p": {"electrons_per_atom": 0.7, "centre_eV": null, "lower_mark_eV": null, "upper_mark_eV": -3.1}, "Pa 6d": {"electrons_per_atom": 2.3, "centre_eV": null, "lower_mark_eV": null, "upper_mark_eV": -3.2}, "Pa 5f": {"electrons_per_atom": 1.8, "centre_eV": -1.33, "lower_mark_eV": -3.4, "upper_mark_eV": 0.0}, "Br 4p": {"electrons_per_atom": 5.2, "centre_eV": -3.44, "lower_mark_eV": -4.7, "upper_mark_eV": -2.5}}, "shares_within_0.3_eV_of_the_valence_band_top_percent": {"Pa 5f": 99}, "shares_within_0.3_eV_of_the_conduction_band_bottom_percent": {"Pa 5f": 85, "Br 4p": 11, "Tl 6p": 1, "the rest": 2}, "shares_of_the_highest_filled_state_percent": {"Pa 5f": 99, "Tl 6s": 1}, "shares_of_the_lowest_empty_state_percent": {"Pa 5f": 85, "Br 4p": 10, "Tl 6p": 3, "the rest": 3}, "other_spins_edge_below_the_valence_band_top_eV": 2.01, "other_spins_edge_above_the_conduction_band_bottom_eV": 0.43, "top_and_bottom_have_opposite_spins": false}, "ground_state": {"method": "r²SCAN+rVV10", "program": "our DFT code", "energy_above_hull_meV_per_atom": 0, "magnetic_order": "ferromagnetic", "kind_of_order_is_decided_in_this_method": false}, "notes_on_the_results": {"notes": ["Part of Tl 6p lies far down, among the s bands, which pull its lower mark down to −15.6 eV, and can pull its centre too, which comes out at −5.57 eV, so neither is given as a value.", "Part of Pa 6d lies far down, among the s bands, which pull its lower mark down to −15.7 eV, and can pull its centre too, which comes out at −5.86 eV, so neither is given as a value.", "The remaining notes are on the crystal's structure and ground state.", "The ground state's moments on protactinium are the spins alone, without the orbital moments that spin–orbit coupling brings. The real moments on protactinium, and their order, may be quite different, or they may vanish.", "The magnetic order is undecided, since the lowest states are too close to rank with confidence. The spins lie 7.4 Å or more apart and hardly couple, so they would be paramagnetic at all but the lowest temperatures.", "The gap depends on the order: in r²SCAN+rVV10 and on the same k-points, another state, with opposed spins and no net moment, has a gap that is 0.06 eV wider."]}, "run_times": {"this_property": ["Our DFT code, r²SCAN+rVV10 single point with density of states (18 atoms, 48 k-points, 336-point k-mesh for the density of states, spin-polarised): 2.5 min on 16 vCPUs (Intel Xeon)."]}}